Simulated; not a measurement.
{"formula": "Al2CO", "space_group": "P-4m2", "property": "elastic stiffness", "method": {"name": "r²SCAN, from the stresses under strains of about 1% with the atoms relaxed, at 0 K", "program": "dft", "known_error": "In our tests of r²SCAN on semiconductors and insulators without moments, the bulk modulus was typically 6% from the measured one (167 crystals), and the shear modulus 4%, mostly too high (57)."}, "notes": ["The constants are the independent ones, in Voigt's notation, with x along a and y in the plane of a and b.", "The first three moduli are a polycrystal's, as Hill's means of Reuss's and Voigt's bounds, and they give the sound speeds and the Debye temperature. The hydrostatic bulk modulus is a single crystal's, in the limit of zero pressure. The minimum conductivity is Cahill's estimate of what vibrations alone would carry in the same solid fully disordered, at high temperature, and isn't the crystal's.", "An elastically stable crystal can still have unstable vibrations.", "The remaining notes are on the crystal's structure and ground state.", "The gap in r²SCAN is typically 20 to 30% too narrow, by our tests."], "values": {"bulk_modulus_GPa": 164, "shear_modulus_GPa": 104, "young_modulus_GPa": 257, "poisson_ratio": 0.24, "elastically_stable": true, "elastic_constants_GPa": {"C11": 351, "C12": 71.6, "C13": 126, "C33": 179, "C44": 146, "C66": 97.1}, "density_g_per_cm3": 3.07, "hydrostatic_bulk_modulus_GPa": 159, "bulk_modulus_bounds_GPa": [159, 170], "shear_modulus_bounds_GPa": [92.1, 115], "universal_anisotropy_index": 1.3, "bulk_over_shear_modulus": 1.59, "young_moduli_along_x_y_z_GPa": [261, 261, 104], "linear_compressibilities_along_x_y_z_per_TPa": [1.21, 1.21, 3.88], "longitudinal_sound_speed_km_per_s": 9.93, "transverse_sound_speed_km_per_s": 5.81, "mean_sound_speed_km_per_s": 6.44, "debye_temperature_K": 860, "minimum_lattice_thermal_conductivity_W_per_m_K": 2.4}, "measured": ["Measured on Al2CO (wurtzite type, P63mc): density 3.09 g/cm³ (X-ray density, x-ray diffraction).", "Measured on Al2CO (wurtzite, P63mc): density 3.09 g/cm³ (X-ray density)."], "structure": {"cell": {"a": 3.274, "c": 4.141}, "sites": [["Al", "2g", 0, 0.5, 0.2393], ["C", "1a", 0, 0, 0], ["O", "1c", 0.5, 0.5, 0.5]], "relaxed_in": "r²SCAN", "starting_structure": "a calculated one from the Open Quantum Materials Database"}, "ground_state": {"method": "r²SCAN", "program": "dft", "energy_above_hull_meV_per_atom": 100, "magnetic_order": "none"}, "notes_on_the_results": {"notes": ["The remaining notes are on the crystal's structure and ground state.", "Another structure of this formula, one from the Materials Project in space group Pna2_1, lies 19 meV per atom below the crystal."]}, "run_times": {"this_property": ["r²SCAN relaxation in a fixed cell for the elastic constants, 4 runs (4 atoms, 392 k-points): from 10 s (3 steps) to 16 s (4 steps) on 4 vCPUs (AMD EPYC), summing to 52 s."]}}